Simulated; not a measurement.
{"formula": "Cs3CdBr5", "space_group": "I4/mcm", "property": "phonon spectrum", "method": {"name": "harmonic phonons by finite displacements in r²SCAN+rVV10", "program": "The DFT code for the forces and phonopy 4.13 for the interpolation, with our own scripts for the force constants and sums", "known_error": "In our tests of r²SCAN on insulators without moments, the highest optical frequency at Γ, without any longitudinal shift, was typically 1.3% from the measured one (91 crystals) and the entropy at 298 K 1.2% (62), with nine in ten within about 6 and 4%, but one soft polar mode was 30% too low."}, "notes": ["The force constants are from frozen waves at 3 distinct wavevectors, on a superlattice that is at least 13 Å across.", "The LO–TO splitting is from Born charges and ε∞ found by perturbation theory with r²SCAN.", "The optical frequencies at Γ are without the shift of the longitudinal modes.", "The sums over the modes are given whether or not the crystal survives to each temperature, and leave out anharmonicity and thermal expansion.", "An instability between the calculated wavevectors could be missed, as could a weak one to a uniform strain.", "The Debye temperature is that of a Debye spectrum with the same mean frequency, and can lie far from the usual one, which rests on the sound waves.", "The dispersion's lines are in the reciprocal axes of the conventional cell, and run from Γ up to the wave that doubles the primitive cell. A point with * is interpolated, which is least sure for the lowest branches, and can make a real mode imaginary. At ζ = 0 the longitudinal modes have their shift for that direction.", "Wavevectors q are in the reciprocal axes of the conventional cell.", "The remaining notes are on the crystal's structure and ground state.", "The gap of a halide in r²SCAN+rVV10 is typically 25 to 35% too narrow, by our tests."], "structure": {"cell": {"a": 9.419, "c": 15.826}, "sites": [["Cs", "4a", 0, 0, 0.25], ["Cs", "8h", 0.1526, 0.6526, 0], ["Cd", "4b", 0, 0.5, 0.25], ["Br", "4c", 0, 0, 0], ["Br", "16l", 0.155, 0.655, 0.3489]], "relaxed_in": "r²SCAN+rVV10", "starting_structure": "a measured one from the Crystallography Open Database"}, "values": {"has_imaginary_modes": false, "highest_frequency_cm-1": 206, "optical_frequencies_at_gamma_cm-1": [22, 22, 32, 32, 34, 34, 36, 41, 42, 43, 43, 43, 45, 45, 45, 45, 49, 50, 50, 54, 54, 59, 64, 64, 65, 65, 65, 66, 67, 68, 68, 69, 69, 76, 76, 79, 79, 79, 85, 85, 85, 89, 89, 173, 174, 186, 186, 187, 187, 194, 195], "highest_longitudinal_frequency_at_gamma_cm-1": 206, "frequencies_at_zone_boundary_cm-1": {"q = (1/2, 1/2, 0)": [14, 26, 29, 29, 29, 33, 35, 35, 36, 37, 39, 39, 40, 42, 44, 45, 45, 46, 47, 47, 51, 53, 55, 56, 57, 57, 58, 60, 62, 64, 65, 65, 66, 66, 71, 74, 76, 76, 79, 80, 83, 88, 89, 89, 89, 95, 174, 174, 184, 187, 187, 192, 194, 198], "q = (0, 0, 1)": [21, 27, 27, 32, 32, 35, 36, 38, 38, 40, 40, 40, 42, 42, 43, 49, 49, 50, 50, 50, 51, 52, 54, 54, 54, 56, 57, 58, 58, 59, 62, 62, 65, 68, 71, 71, 79, 79, 79, 80, 83, 85, 85, 91, 91, 91, 174, 175, 184, 184, 190, 190, 194, 205]}, "dispersion_cm-1": {"(ζ, 0, 0)": {"ζ = 0": [0, 0, 0, 22, 22, 32, 32, 34, 34, 36, 41, 42, 43, 43, 43, 45, 45, 45, 46, 49, 50, 50, 54, 54, 59, 64, 65, 65, 65, 66, 67, 68, 68, 69, 69, 75, 76, 76, 79, 79, 79, 85, 85, 85, 89, 101, 173, 174, 186, 187, 187, 194, 195, 196], "ζ = 1/2*": [21, 23, 24, 27, 29, 30, 33, 36, 38, 40, 40, 41, 41, 44, 44, 47, 47, 47, 47, 48, 50, 51, 51, 56, 57, 57, 59, 59, 59, 61, 65, 67, 67, 69, 69, 74, 77, 77, 79, 79, 83, 86, 89, 89, 91, 95, 173, 173, 185, 186, 188, 193, 194, 198], "ζ = 1": [21, 27, 27, 32, 32, 35, 36, 38, 38, 40, 40, 40, 42, 42, 43, 49, 49, 50, 50, 50, 51, 52, 54, 54, 54, 56, 57, 58, 58, 59, 62, 62, 65, 68, 71, 71, 79, 79, 79, 80, 83, 85, 85, 91, 91, 91, 174, 175, 184, 184, 190, 190, 194, 205]}, "(ζ, ζ, 0)": {"ζ = 0": [0, 0, 0, 22, 22, 32, 32, 34, 34, 36, 41, 42, 43, 43, 43, 45, 45, 45, 46, 49, 50, 50, 54, 54, 59, 64, 65, 65, 65, 66, 67, 68, 68, 69, 69, 75, 76, 76, 79, 79, 79, 85, 85, 85, 89, 101, 173, 174, 186, 187, 187, 194, 195, 196], "ζ = 1/4*": [15, 18, 20, 27, 28, 28, 33, 36, 37, 37, 39, 41, 41, 42, 44, 44, 45, 46, 46, 47, 50, 53, 55, 56, 56, 57, 60, 61, 62, 63, 64, 65, 69, 73, 74, 75, 77, 78, 78, 79, 80, 83, 88, 89, 89, 99, 173, 173, 186, 187, 187, 193, 195, 197], "ζ = 1/2": [14, 26, 29, 29, 29, 33, 35, 35, 36, 37, 39, 39, 40, 42, 44, 45, 45, 46, 47, 47, 51, 53, 55, 56, 57, 57, 58, 60, 62, 64, 65, 65, 66, 66, 71, 74, 76, 76, 79, 80, 83, 88, 89, 89, 89, 95, 174, 174, 184, 187, 187, 192, 194, 198]}, "(0, 0, ζ)": {"ζ = 0": [0, 0, 0, 22, 22, 32, 32, 34, 36, 39, 41, 42, 43, 43, 43, 45, 45, 45, 48, 49, 50, 50, 54, 54, 59, 64, 64, 65, 65, 65, 66, 68, 68, 69, 69, 76, 76, 76, 79, 79, 85, 85, 85, 89, 89, 90, 173, 174, 186, 186, 187, 187, 194, 206], "ζ = 1/2*": [16, 16, 23, 27, 28, 28, 34, 34, 36, 40, 41, 43, 43, 44, 45, 45, 46, 46, 47, 49, 51, 51, 54, 54, 58, 59, 59, 63, 64, 64, 64, 64, 68, 70, 70, 70, 78, 78, 80, 82, 83, 85, 85, 90, 90, 90, 173, 174, 185, 185, 189, 189, 194, 205], "ζ = 1": [21, 27, 27, 32, 32, 35, 36, 38, 38, 40, 40, 40, 42, 42, 43, 49, 49, 50, 50, 50, 51, 52, 54, 54, 54, 56, 57, 58, 58, 59, 62, 62, 65, 68, 71, 71, 79, 79, 79, 80, 83, 85, 85, 91, 91, 91, 174, 175, 184, 184, 190, 190, 194, 205]}}, "density_of_states": {"bin_width_cm-1": 20, "percent_of_modes": [2, 18, 31, 21, 13, 0, 0, 0, 4, 11, 1]}, "mean_frequency_cm-1": 75, "mean_frequency_by_element_cm-1": {"Cs": 54, "Cd": 108, "Br": 81}, "debye_temperature_of_the_mean_frequency_K": 144, "widest_gap_cm-1": 72, "branch_groups": [{"branches": 46, "range_cm-1": [0, 101], "kinetic_energy_percent": {"Br": 53, "Cs": 39}}, {"branches": 2, "range_cm-1": [173, 175], "kinetic_energy_percent": {"Br": 99}}, {"branches": 6, "range_cm-1": [184, 206], "kinetic_energy_percent": {"Br": 60, "Cd": 40}}], "zero_point_energy_meV_per_atom": 14.0, "vibrational_free_energy_meV_per_atom": {"50 K": 11, "100 K": -1, "200 K": -40, "298 K": -92, "600 K": -294, "1000 K": -623}, "vibrational_entropy_J_per_K_mol_atoms": {"50 K": 15.3, "100 K": 29.2, "200 K": 45.3, "298 K": 55.1, "600 K": 72.4, "1000 K": 85.1}, "isochoric_heat_capacity_J_per_K_mol_atoms": {"50 K": 17.5, "100 K": 22.1, "200 K": 24.1, "298 K": 24.6, "600 K": 24.8, "1000 K": 24.9}, "isochoric_specific_heat_at_298_K_J_per_g_K": 0.243, "mean_on_site_force_constant_N_per_m": {"Cs": 26, "Cd": 110, "Br": 44}, "rms_displacement_along_one_axis_at_298_K_Å": {"Cs": 0.182, "Cd": 0.173, "Br": 0.198}, "rms_displacement_along_one_axis_at_0_K_Å": {"Cs": 0.053, "Cd": 0.049, "Br": 0.061}, "rms_displacement_by_axis_at_298_K_Å": {"Cs": {"c": 0.201, "perpendicular to c": 0.172}, "Cd": {"c": 0.145, "perpendicular to c": 0.185}, "Br": {"c": 0.201, "perpendicular to c": 0.197}}}, "ground_state": {"method": "r²SCAN+rVV10", "program": "dft", "energy_above_hull_meV_per_atom": 12, "magnetic_order": "none"}, "notes_on_the_results": {"notes": ["The zone's boundary is listed only where a wave doubles the cell. The softest mode there has 54% of its kinetic energy on Br, 25% on Cs and 21% on Cd."]}, "run_times": {"this_property": ["r²SCAN+rVV10 single point (18 atoms, 16 k-points): 17 s on 4 vCPUs (AMD EPYC).", "r²SCAN+rVV10 single point, 27 runs: from 6 s (18 atoms, 16 k-points) to 24 s (36 atoms, 8 k-points) on 16 vCPUs, summing to 6.2 min.", "r²SCAN DFPT permittivity and Born charges with their ground state (18 atoms, 16 k-points, further k-points of its own for the field's response): 12 s on 16 vCPUs (AMD EPYC).", "phonopy, phonon spectrum and thermal properties from given force constants (18 atoms): 4 s on 4 vCPUs (Intel Xeon).", "phonopy, phonon density of states from given force constants (18 atoms): 2 s on 4 vCPUs (Intel Xeon).", "phonopy, phonon dispersion from given force constants (18 atoms): 1 s on 4 vCPUs (Intel Xeon).", "Together these used 1.7 vCPU-hours."]}}